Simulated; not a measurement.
{"formula": "C11H8Br2N4", "space_group": "Cc", "property": "relaxed structure and formation energy", "method": {"name": "r²SCAN+rVV10", "program": "dft", "known_error": "On molecular and organic crystals with hydrogen in our tests, none with a Hubbard U, it put 14 formation energies 0.1 eV per atom below their measured enthalpies, and made volumes 5% too small, on average. Its competing phases and elements may have used any of our builds. Put on one zero, their energies agreed within 0.13 meV per atom in nine of ten, but about one magnetic run in fifty ended in another state."}, "notes": ["The hull is built from a list of measured and predicted phases of these elements, in the same method. Most of those were relaxed by a learned potential and then loosely by DFT, which in a few left the potential's cell as it was.", "The formation energy leaves out zero-point energy, which matters with so much hydrogen, and in our tests those of compounds rich in N–H bonds lay 0.06 to 0.19 eV per atom below their measured enthalpies.", "The cohesive energy is relative to free atoms, and not to free molecules.", "An organic compound can lie far above the hull and still keep, since its bonds change only over high barriers.", "The groups are judged by their atoms' distances, and leave out bonds to metals.", "A label such as C1 counts that element's sites, in the structure's order.", "The formation energy is relative to graphite, H₂ molecules, N₂ molecules and solid Br₂.", "Our list of phases has no other structure of this formula, so none was compared.", "In a crystal of molecules, the gap in r²SCAN+rVV10 was typically 35 to 45% narrower than by G₀W₀ in our tests."], "structure": {"cell": {"a": 24.751, "b": 3.79, "c": 14.961, "beta": 126.29}, "sites": [["C", "4a", 0, 0.0364, 0], ["C", "4a", 0.0065, 0.374, 0.8486], ["C", "4a", 0.0635, 0.2531, 0.9489], ["C", "4a", 0.1312, 0.3124, 0.9817], ["C", "4a", 0.2046, 0.4036, 0.4549], ["C", "4a", 0.2072, 0.2656, 0.3688], ["C", "4a", 0.2635, 0.41, 0.5627], ["C", "4a", 0.2702, 0.1435, 0.4023], ["C", "4a", 0.3255, 0.164, 0.5114], ["C", "4a", 0.4399, 0.368, 0.4013], ["C", "4a", 0.4439, 0.1923, 0.3239], ["H", "4a", 0.0123, 0.5249, 0.7934], ["H", "4a", 0.1091, 0.3403, 0.252], ["H", "4a", 0.1479, 0.1264, 0.2029], ["H", "4a", 0.1713, 0.1851, 0.0593], ["H", "4a", 0.2621, 0.5095, 0.6295], ["H", "4a", 0.3738, 0.0691, 0.5355], ["H", "4a", 0.3924, 0.4233, 0.3869], ["H", "4a", 0.3987, 0.1005, 0.2465], ["N", "4a", 0.0598, 0.0833, 0.0245], ["N", "4a", 0.1412, 0.4935, 0.4228], ["N", "4a", 0.1521, 0.2682, 0.2639], ["N", "4a", 0.3228, 0.295, 0.5919], ["Br", "4a", 0.2782, 0.051, 0.7935], ["Br", "4a", 0.4962, 0.3355, 0.114]], "relaxed_in": "r²SCAN+rVV10", "before_relaxation": {"source": "a measured one from the Crystallography Open Database", "space_group": "Cc", "cell": {"a": 24.941, "b": 3.831, "c": 15.087, "beta": 126.12}, "sites": [["C", "4a", 0, 0.0405, 0], ["C", "4a", 0.007, 0.3677, 0.8504], ["C", "4a", 0.0644, 0.2603, 0.9529], ["C", "4a", 0.1306, 0.331, 0.985], ["C", "4a", 0.2045, 0.3906, 0.4596], ["C", "4a", 0.2083, 0.2611, 0.3754], ["C", "4a", 0.2623, 0.3985, 0.5652], ["C", "4a", 0.2702, 0.1427, 0.4071], ["C", "4a", 0.3247, 0.1634, 0.5154], ["C", "4a", 0.4415, 0.3765, 0.4019], ["C", "4a", 0.4459, 0.204, 0.3254], ["H", "4a", 0.0109, 0.4886, 0.7995], ["H", "4a", 0.1157, 0.3367, 0.2571], ["H", "4a", 0.155, 0.1785, 0.2189], ["H", "4a", 0.1675, 0.2343, 0.0515], ["H", "4a", 0.2594, 0.4893, 0.6208], ["H", "4a", 0.3663, 0.0846, 0.534], ["H", "4a", 0.3998, 0.4341, 0.3868], ["H", "4a", 0.4069, 0.1368, 0.2565], ["N", "4a", 0.0599, 0.0936, 0.0281], ["N", "4a", 0.1408, 0.4839, 0.4275], ["N", "4a", 0.1534, 0.2585, 0.272], ["N", "4a", 0.322, 0.2897, 0.596], ["Br", "4a", 0.2796, 0.0384, 0.8008], ["Br", "4a", 0.4957, 0.3371, 0.1124]]}}, "values": {"formation_energy_eV_per_atom": 0.04, "energy_above_hull_meV_per_atom": 331, "cohesive_energy_eV_per_atom": 4.99, "band_gap_eV": 2.01, "gap_is_direct": true, "least_direct_gap_eV": 2.01, "density_g_per_cm3": 2.09, "volume_Å3_per_atom": 11.31, "magnetic_order": "none", "covalent_groups_of_non_metals_per_formula_unit": {"C11H8Br2N4": 1}, "dimensions_of_bonding": 0, "is_polar": true, "nearest_neighbours_Å": {"H–N": 1.01, "C–H": 1.08, "C–N": 1.28, "C–C": 1.38, "C–Br": 1.9}, "neighbours": {"C1": "1 N at 1.31 Å, 1 C at 1.39 Å (N–C–C 126°) and 1 Br at 1.92 Å", "C2, C10 and C11": "1 H at 1.08 to 1.09 Å and 2 C at 1.39 to 1.40 Å (C–C–C 117 to 119°)", "C3, C5 and C6": "1 N at 1.34 to 1.39 Å and 2 C at 1.39 to 1.46 Å", "C4, C7 and C9": "1 H at 1.09 to 1.10 Å, 1 N at 1.28 to 1.34 Å and 1 C at 1.38 to 1.46 Å (N–C–C 121 to 125°)", "C8": "2 C at 1.38 and 1.40 Å (121° apart) and 1 Br at 1.90 Å", "H1, H4, H5, H6, H7 and H8": "1 C at 1.08 to 1.10 Å", "H2": "1 N at 1.01 Å, facing 1 Br at 2.96 Å (N–H···Br 139°), with 1 N to the side at 2.26 Å (N–H···N 104°)", "H3": "1 N at 1.01 Å, facing 1 N at 2.24 Å (N–H···N 128°)", "N1, N2 and N4": "2 C at 1.28 to 1.39 Å (117 to 123° apart)", "N3": "2 H at 1.01 Å (117° apart) and 1 C at 1.34 Å", "Br1 and Br2": "1 C at 1.90 to 1.92 Å"}, "lowest_mixture_of_other_formulas": [{"formula": "NH4Br", "space_group": "P-43m", "share_of_atoms": 0.48, "formation_energy_eV_per_atom": -0.6, "structure_is_from": "the Materials Project"}, {"formula": "C", "share_of_atoms": 0.44}, {"formula": "N2", "space_group": "P4_2/mnm", "share_of_atoms": 0.08, "formation_energy_eV_per_atom": -0.047, "structure_is_from": "the Materials Project"}], "energy_above_that_mixture_meV_per_atom": 331}, "measured": ["Measured at 113 K: a = 24.941 Å, b = 3.831 Å, c = 15.087 Å and β = 126.12° (Cai, Acta Crystallographica E, 2011; COD 2232830). The relaxed volume is 2.9% smaller. In the measured cell, the relaxed fractional coordinates put every atom but H within 0.08 Å of its measured place, and every H within 0.26 Å. A measured place of H is often rough, above all where it was found with X-rays, which hardly see H and put it too near the atom that it is bonded to."], "notes_on_the_results": {"notes": ["DFT reaches this structure both by itself and after a learned potential has taken the relaxation's first steps. No distortion of lower symmetry was looked for, except any that an order of spins or orbitals brings, so the crystal may be unstable against one.", "The strongest bonds, judged by their lengths, form separate C₁₁H₈N₄Br₂ groups, and the shortest contact between those is H–N at 2.24 Å. Between atoms other than H it is N–N at 2.98 Å.", "No moments survive from a start with parallel spins.", "The band gap is direct, at Γ."]}, "run_times": {"relaxation_and_ground_state": ["The learned potential PET-MAD, first guess at the structure, which DFT may not use (50 atoms): 29 s on 4 vCPUs (AMD EPYC).", "r²SCAN+rVV10 single point, 2 runs (50 atoms, 24 k-points, spin-polarised): 17 to 20 s each on 16 vCPUs (AMD EPYC).", "r²SCAN+rVV10 relaxation, 4 runs (50 atoms): from 14 s (24 k-points, 2 steps) to 45 s (24 k-points, 13 steps) on 16 vCPUs, summing to 1.8 min.", "r²SCAN+rVV10 single point with band energies, 2 runs (50 atoms, 24 k-points): 10 s (bands at 5 k-points) and 44 s (bands at 74 k-points) on 16 vCPUs.", "Together these used 55 vCPU-minutes."]}}